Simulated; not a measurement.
{"formula": "RbCuO2", "space_group": "Cmcm", "property": "phonon spectrum", "method": {"name": "harmonic phonons by finite displacements in r²SCAN", "program": "The DFT code for the forces and phonopy 4.13 for the interpolation, with our own scripts for the force constants and sums", "known_error": "In our tests of r²SCAN on insulators without moments, the highest optical frequency at Γ, without any longitudinal shift, was typically 1.3% from the measured one (91 crystals) and the entropy at 298 K 1.2% (62), with nine in ten within about 6 and 4%, but one soft polar mode was 30% too low."}, "notes": ["The force constants are from frozen waves at 6 distinct wavevectors, on a superlattice that is at least 9 Å across.", "The LO–TO splitting is from Born charges and ε∞ found by perturbation theory with r²SCAN.", "The optical frequencies at Γ are without the shift of the longitudinal modes.", "On a superlattice under 10 Å across the displacements may be off by 5% or more, since it has few of the long waves on which they rest.", "The sums over the modes are given whether or not the crystal survives to each temperature, and leave out anharmonicity and thermal expansion.", "An instability between the calculated wavevectors could be missed, as could a weak one to a uniform strain.", "The Debye temperature is that of a Debye spectrum with the same mean frequency, and can lie far from the usual one, which rests on the sound waves.", "The dispersion's lines are in the reciprocal axes of the conventional cell, and run from Γ up to the wave that doubles the primitive cell. A point with * is interpolated, which is least sure for the lowest branches, and can make a real mode imaginary. At ζ = 0 the longitudinal modes have their shift for that direction. On a superlattice under 10 Å across, a low mode with * can be off by half or more, as one was in our test of HfVGe. Here the interpolation may well make the lowest modes too soft.", "Wavevectors q are in the reciprocal axes of the conventional cell. After ≡ comes the shortest equivalent one.", "The remaining notes are on the crystal's structure and ground state.", "In our tests on oxides and fluorides of Cu or Ag that is beyond divalent, the gap in r²SCAN was typically 45 to 65% narrower than HSE06's, which may itself be too wide."], "caution": "Some of these results are doubtful; see the notes after them.", "values": {"has_imaginary_modes": false, "highest_frequency_cm-1": 719, "optical_frequencies_at_gamma_cm-1": [69, 75, 83, 96, 110, 128, 131, 133, 195, 236, 269, 335, 375, 478, 514, 615, 617, 625, 628, 637, 683], "highest_longitudinal_frequency_at_gamma_cm-1": 719, "frequencies_at_zone_boundary_cm-1": {"q = (1/2, 1/2, 0)": [36, 43, 68, 73, 87, 90, 100, 104, 128, 141, 159, 196, 236, 269, 350, 374, 480, 514, 611, 617, 624, 627, 636, 686], "q = (1, 0, 0) ≡ (0, 1, 0)": [40, 43, 52, 55, 82, 94, 107, 116, 117, 128, 135, 195, 234, 273, 335, 374, 480, 514, 612, 617, 629, 631, 635, 706], "q = (0, 0, 1/2)": [47, 47, 72, 72, 91, 91, 111, 111, 149, 149, 186, 186, 264, 264, 284, 284, 553, 553, 608, 608, 614, 614, 695, 695], "q = (1, 0, 1/2) ≡ (0, 1, 1/2)": [51, 51, 68, 68, 101, 101, 110, 110, 148, 148, 186, 186, 262, 262, 284, 284, 560, 560, 605, 605, 618, 618, 675, 675], "q = (1/2, 1/2, 1/2)": [60, 60, 76, 76, 99, 99, 110, 110, 148, 148, 196, 196, 262, 262, 294, 294, 554, 554, 607, 607, 614, 614, 675, 675]}, "dispersion_cm-1": {"(ζ, 0, 0)": {"ζ = 0": [0, 0, 0, 69, 75, 83, 96, 128, 131, 133, 140, 195, 236, 269, 357, 375, 478, 514, 615, 617, 625, 628, 637, 683], "ζ = 1/4*": [24, 28, 48, 74, 77, 89, 92, 130, 136, 136, 136, 195, 236, 268, 356, 375, 479, 514, 614, 617, 625, 627, 637, 683], "ζ = 1/2*": [44, 52, 66, 70, 73, 85, 99, 121, 124, 141, 156, 196, 236, 269, 351, 374, 480, 514, 611, 617, 625, 627, 636, 686], "ζ = 3/4*": [52, 56, 58, 61, 78, 85, 111, 112, 113, 138, 148, 195, 235, 271, 341, 374, 480, 514, 611, 617, 627, 629, 635, 697], "ζ = 1": [40, 43, 52, 55, 82, 94, 107, 116, 117, 128, 135, 195, 234, 273, 335, 374, 480, 514, 612, 617, 629, 631, 635, 706]}, "(0, ζ, 0)": {"ζ = 0": [0, 0, 0, 69, 75, 83, 96, 110, 128, 131, 163, 195, 236, 269, 335, 375, 478, 514, 615, 617, 625, 628, 637, 708], "ζ = 1/4*": [10, 15, 30, 67, 73, 83, 96, 111, 128, 132, 160, 195, 235, 269, 335, 375, 479, 514, 615, 617, 626, 629, 636, 707], "ζ = 1/2*": [21, 29, 59, 61, 69, 83, 96, 113, 128, 133, 149, 195, 235, 271, 335, 374, 479, 514, 613, 617, 628, 629, 636, 707], "ζ = 3/4*": [31, 42, 52, 63, 82, 85, 96, 115, 128, 134, 134, 195, 234, 272, 335, 374, 480, 514, 612, 617, 629, 630, 635, 707], "ζ = 1": [40, 43, 52, 55, 82, 94, 107, 116, 117, 128, 135, 195, 234, 273, 335, 374, 480, 514, 612, 617, 629, 631, 635, 706]}, "(0, 0, ζ)": {"ζ = 0": [0, 0, 0, 69, 83, 83, 96, 110, 128, 131, 133, 195, 236, 269, 335, 375, 478, 514, 615, 625, 628, 637, 683, 719], "ζ = 1/8*": [10, 13, 45, 71, 83, 96, 100, 110, 123, 131, 132, 207, 232, 256, 331, 368, 489, 519, 609, 623, 626, 647, 678, 718], "ζ = 1/4*": [21, 35, 62, 70, 83, 96, 111, 115, 129, 144, 150, 222, 225, 231, 321, 347, 513, 531, 603, 615, 622, 661, 664, 714], "ζ = 3/8*": [33, 60, 61, 69, 84, 96, 111, 112, 132, 164, 183, 207, 210, 258, 305, 311, 541, 545, 604, 607, 616, 637, 681, 707], "ζ = 1/2": [47, 47, 72, 72, 91, 91, 111, 111, 149, 149, 186, 186, 264, 264, 284, 284, 553, 553, 608, 608, 614, 614, 695, 695]}}, "density_of_states": {"bin_width_cm-1": 40, "percent_of_modes": [2, 14, 17, 9, 4, 7, 4, 3, 4, 1, 0, 0, 3, 5, 0, 15, 7, 3]}, "mean_frequency_cm-1": 304, "mean_frequency_by_element_cm-1": {"Rb": 85, "Cu": 282, "O": 425}, "debye_temperature_of_the_mean_frequency_K": 584, "widest_gap_cm-1": 103, "branch_groups": [{"branches": 16, "range_cm-1": [0, 375], "kinetic_energy_percent": {"Rb": 37, "O": 33, "Cu": 30}}, {"branches": 2, "range_cm-1": [478, 560], "kinetic_energy_percent": {"O": 98}}, {"branches": 6, "range_cm-1": [603, 719], "kinetic_energy_percent": {"O": 80, "Cu": 20}}], "zero_point_energy_meV_per_atom": 56.6, "vibrational_free_energy_meV_per_atom": {"50 K": 56, "100 K": 52, "200 K": 36, "298 K": 12, "600 K": -99, "1000 K": -303}, "vibrational_entropy_J_per_K_mol_atoms": {"50 K": 3.9, "100 K": 10.1, "200 K": 19.9, "298 K": 27.2, "600 K": 42.6, "1000 K": 54.8}, "isochoric_heat_capacity_J_per_K_mol_atoms": {"50 K": 6.5, "100 K": 11.5, "200 K": 16.8, "298 K": 19.9, "600 K": 23.4, "1000 K": 24.3}, "isochoric_specific_heat_at_298_K_J_per_g_K": 0.441, "mean_on_site_force_constant_N_per_m": {"Rb": 41, "Cu": 454, "O": 214}, "rms_displacement_along_one_axis_at_298_K_Å": null, "rms_displacement_along_one_axis_at_0_K_Å": null, "rms_displacement_by_axis_at_298_K_Å": null}, "structure": {"cell": {"a": 4.84, "b": 11.878, "c": 5.407}, "sites": [["Rb", "4c", 0, 0.1915, 0.25], ["Cu", "4c", 0, 0.498, 0.25], ["O", "8f", 0, 0.3976, -0.0038]], "relaxed_in": "r²SCAN", "starting_structure": "a measured one from the Crystallography Open Database"}, "ground_state": {"method": "r²SCAN", "program": "dft", "energy_above_hull_meV_per_atom": 0, "magnetic_order": "none"}, "notes_on_the_results": {"notes": ["The zone's boundary is listed only where a wave doubles the cell. The softest mode there has 43% of its kinetic energy on Cu, 38% on Rb and 19% on O.", "Every element moves unusually far, at least in one direction, so the interpolation may have made a sound branch too soft. So the displacements are unsettled and may be far off, and the sums at 50 to 200 K are less sure than the rest."]}, "run_times": {"this_property": ["r²SCAN single point, 9 runs (8 atoms, 192 k-points): 19 to 27 s each on 4 vCPUs (AMD EPYC), summing to 3.5 min.", "r²SCAN single point, 25 runs (16 atoms, 96 k-points): 11 to 19 s each on 16 vCPUs (AMD EPYC), summing to 5.7 min.", "r²SCAN DFPT permittivity and Born charges with their ground state (8 atoms, 96 k-points, further k-points of its own for the field's response): 10 s on 16 vCPUs (AMD EPYC).", "phonopy, phonon spectrum and thermal properties from given force constants (8 atoms): 3 s on 4 vCPUs (AMD EPYC).", "phonopy, phonon density of states from given force constants (8 atoms): 2 s on 4 vCPUs (AMD EPYC).", "phonopy, phonon dispersion from given force constants (8 atoms): 2 s on 4 vCPUs (AMD EPYC).", "Together these used 1.8 vCPU-hours."]}}